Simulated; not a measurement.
{"formula": "C14H12Cl2N2O2Os", "space_group": "C2/c", "property": "band gap", "method": {"name": "HSE06, without phonons or spin–orbit coupling, but for the values that name the coupling", "program": "dft", "known_error": ""}, "notes": ["If this gap lies between the filled and the empty d levels of Os, excitations within that shell can absorb light far below it.", "The change that spin–orbit coupling makes to the gap is from HSE06 made self-consistent with it.", "Coordinates of k are in the reciprocal axes of the conventional cell."], "structure": {"cell": {"a": 6.334, "b": 17.834, "c": 13.154, "beta": 100.94}, "sites": [["N", "8f", 0.2044, 0.0155, 0.2967], ["H", "8f", 0.0177, 0.4267, 0.6403], ["H", "8f", 0.0307, 0.2674, 0.102], ["H", "8f", 0.0463, 0.314, 0.987], ["H", "8f", 0.1225, 0.1696, 0.8161], ["H", "8f", 0.1812, 0.4625, 0.435], ["H", "8f", 0.1898, 0.3235, 0.4606], ["Os", "4e", 0, 0.1095, 0.25], ["C", "8f", 0.0177, 0.4559, 0.3928], ["C", "8f", 0.0151, 0.319, 0.4409], ["C", "8f", 0.0846, 0.3864, 0.1157], ["C", "8f", 0.0933, 0.4813, 0.65], ["C", "8f", 0.1084, 0.0525, 0.7812], ["C", "8f", 0.206, 0.1834, 0.2889], ["C", "8f", 0.2085, 0.1169, 0.8251], ["O", "8f", 0.1638, 0.2713, 0.6875], ["Cl", "8f", 0.081, 0.0994, 0.0785]], "relaxed_in": "r²SCAN+rVV10", "starting_structure": "a measured one from the Crystallography Open Database"}, "values": {"band_gap_eV": 3.22, "gap_type": "direct", "valence_top_at": "zone-boundary point k = (0.5, 0.5, 0)", "conduction_bottom_at": "zone-boundary point k = (0.5, 0.5, 0)", "least_direct_gap_eV": 3.22, "band_gap_with_spin_orbit_eV": 3.08, "gap_type_with_spin_orbit": "indirect, but nearly direct", "least_direct_gap_with_spin_orbit_eV": 3.09}, "ground_state": {"method": "r²SCAN+rVV10", "program": "dft", "energy_above_hull_meV_per_atom": 202, "band_gap_eV": 2.34, "band_gap_with_spin_orbit_eV": 2.23, "magnetic_order": "none"}, "run_times": {"this_property": ["HSE06 single point with band energies (66 atoms, 20 k-points, bands at 4 k-points): 48 s on 32 vCPUs (Intel Xeon).", "HSE06 single point with band energies (66 atoms, 6 k-points, bands at 1 k-point): 30 s on 16 vCPUs (Intel Xeon).", "HSE06+SOC single point with band energies (66 atoms, 6 k-points, bands at 1 k-point): 2.4 min on 32 vCPUs (Intel Xeon).", "Together these used 1.8 vCPU-hours."]}}